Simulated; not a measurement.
{"case": "B in place of Si at the interface of NiSi₂(111) on Si(111), type B", "method": "The results below are calculated by density functional theory, and not measured. Each follows the name of its functional. The learned potential PET-MAD relaxed 187 starting structures. From its lowest and displacements of the best, r²SCAN in our DFT code (PAW, 500 eV, Gaussian smearing of 0.1 eV) relaxed 17 to 0.02 eV/Å on a shifted 3×3 k-mesh, and gave the listed sites' values on 6×6. The slab has a dipole correction. Its two ends are held, at the distance that PET-MAD's relaxation or else the clean cell gave, unless r²SCAN's stress across it was over 0.3 GPa and so reset that. HSE06, also in our DFT code, ran on the whole cell at r²SCAN's structures. Its value is its difference from r²SCAN on 4×4, added to r²SCAN's. Taking that on 3×3 instead moves the energies and shifts that are given by up to 0.05 eV. For 5 of HSE06's sites our DFT code warned that a state with a gap or unpaired electrons might lie lower, which wasn't pursued. Band edges are the bulk crystal's in the same functional, placed in the cell by the potential at its atoms. For the lower density, only each region's lowest site, and any undistorted rival of a distorted one, were relaxed again by r²SCAN in a wider cell, with spin where they had it and values on 3×3. The meshes leave a change of under about 0.03 eV between the densities unresolved. A site has spin only where a moment is given. Nothing has spin–orbit coupling.", "check_against_measurements": "This method failed its check against measurements: r²SCAN missed 14 segregation and partition energies at silicides and germanides by 0.46 eV (root mean square), against 0.28 eV for guessing zero, though nearly all of those rest on one study each and about half weren't at equilibrium. Its shifts at the lowest site missed 22 measured changes in the effective barrier, mostly at unknown densities of dopant, by 0.26 eV, against 0.29 eV for guessing no change, and had the right sign for only 11 of the 15 that were 0.1 eV or more. No measurement tested the segregation energy from the semiconductor's interior, which site is lowest, the barriers themselves, or any value in HSE06 or at the lower density.", "numerical_checks": "In 24 cases at contacts, r²SCAN single points in VASP came within 0.08 eV of our DFT code's for one segregation energy each and any shift, and a finer k-mesh moved those by up to 0.04 eV. A longer search found no lower site for that energy but for a form of Se in Si that only a dense sheet can take. A slab thinner by a fifth moved four dopants' energies at one contact by up to 0.07 eV from the semiconductor's interior and 0.13 eV from the metal's.", "limits": "This is one ordered interface at 0 K, with one dopant atom in each cell. It has no steps, dislocations, vacancies, clusters or second phases, which can dominate a real sample, and nothing tests whether so much of the dopant would dissolve.", "interface": "Calculated figures here are r²SCAN's, unless another method is named. NiSi₂ (fluorite type, space group Fm-3m, with a = 5.39 Å before straining) is laid with its (111) face on Si(111), and its [−1 0 1] direction along the semiconductor's [1 0 −1]. The semiconductor has r²SCAN's own lattice, and the contact is strained to fit it, by +1.1% both along that direction and across it. That leaves it under a mean tension of 2.2 GPa, which a relaxed film lacks. That stress lowers a dopant's energy inside the contact by about 0.07 eV for each 5 Å³ that it adds, and does the opposite for one that shrinks the crystal. The Si ends in a plane of 4 Si. The next plane has 4 Si, and the one over it 4 Ni. The bonds from the semiconductor to the contact, up to 1.2 times the sum of the covalent radii, are 4 Si–Si of 2.36 Å. In type B the silicide is turned by 180° about the normal. Each Ni atom at the interface has seven Si neighbours. The slab has 29 Å of the semiconductor under 14 Å of the contact. The contact's far face is held on the strained crystal's sites, and is bare. Hydrogen closes every bond of the semiconductor's far face. The learned potential PET-MAD searched over where each crystal ends and how the two lie, with single atoms of Ni and Si added or removed, and r²SCAN relaxed 3 of its lowest structures. The lowest with no twin inside the Si was taken. Short anneals with that potential then found no lower arrangement of the same atoms. The search may have missed a lower structure, and kept only abrupt ones, so any mixing or further reaction of the two crystals is left out. The structure wasn't compared with a measured one.", "definitions": "The segregation energy is that of the cell with B on the lowest site found at the interface, less that with it on the lowest found in one side's interior, both in place of Si. It is negative where the dopant prefers the interface, which reaches from about 4.5 Å under the boundary to 3.4 Å over it. The boundary is the height at which Si, below, meets NiSi₂. The energies in sites count from that lowest site at the interface. Every cell is neutral and has one dopant, so in an interior too the dopants form a sheet. Its carriers can pass to the other side, 1 to 2 nm away, so that reference isn't a bulk crystal's at a set Fermi level. The shift is the doped cell's barrier for electrons less the clean cell's, from the electrostatic potential at the deep atoms of each side, so that it includes any band bending in the first 1 to 2 nm. The barrier for holes changes by as much the other way. A barrier lies between the Fermi level and a band edge of bulk Si, and is negative where the Fermi level is in that band. B was also tried in place of Ni or as an interstitial, with DFT only where the potential put that near the lowest. Sites that replace different atoms are compared at the chemical potentials that the crystals Si and NiSi₂ set.", "warnings": ["Some of these results are doubtful; see the notes after them."], "dopant_density_in_1e14_per_cm2": 1.95, "segregation_energy_eV": {"from the interior of Si": {"r2SCAN": -0.16, "HSE06": -0.32}, "from the interior of NiSi₂": {"r2SCAN": -0.59, "HSE06": -0.51}}, "electron_barrier_shift_eV": {"r2SCAN": 0.09, "HSE06": 0.27}, "lowest_site_at_the_interface": {"relaxed_in": "r2SCAN", "place": "the first atomic layer of Si", "sort": "in place of Si", "height_over_the_boundary_A": -1.1, "neighbours": "4 Si at 2.08 to 2.12 Å", "replaces_atom": 78}, "partition_energy_eV": {"inside NiSi₂ less inside Si": {"r2SCAN": 0.43, "HSE06": 0.2}}, "barriers_eV": {"r2SCAN": {"clean": {"for electrons": 0.69, "for holes": 0.09}, "doped": {"for electrons": 0.78, "for holes": 0.0}}, "HSE06": {"clean": {"for electrons": 0.87, "for holes": 0.28}, "doped": {"for electrons": 1.14, "for holes": 0.01}}}, "at_a_lower_density_in_r2SCAN": {"dopant_density_in_1e14_per_cm2": 0.49, "segregation_energy_eV": {"from the interior of Si": -0.15, "from the interior of NiSi₂": -0.77}, "electron_barrier_shift_eV": 0.06, "neighbours_at_the_interface": "4 Si at 2.08 to 2.10 Å"}, "sites": [{"relaxed_in": "r2SCAN", "place": "the interior of Si", "sort": "in place of Si", "height_over_the_boundary_A": -14.6, "neighbours": "4 Si at 2.07 to 2.13 Å", "replaces_atom": 36, "counts_as_the_interface": false, "energy_eV": {"r2SCAN": 0.16, "HSE06": 0.32}, "raises_the_upper_ends_levels_against_the_lowers_by_eV": {"r2SCAN": -0.13}}, {"relaxed_in": "r2SCAN", "place": "the sixth atomic layer of Si", "sort": "in place of Si", "height_over_the_boundary_A": -8.3, "neighbours": "4 Si at 2.07 to 2.13 Å", "replaces_atom": 40, "counts_as_the_interface": false, "energy_eV": {"r2SCAN": 0.15}}, {"relaxed_in": "r2SCAN", "place": "the third atomic layer of Si", "sort": "in place of Si", "height_over_the_boundary_A": -4.3, "neighbours": "4 Si at 2.07 to 2.13 Å", "replaces_atom": 43, "counts_as_the_interface": true, "energy_eV": {"r2SCAN": 0.13, "HSE06": 0.21}, "electron_barrier_shift_eV": {"r2SCAN": 0.09, "HSE06": 0.29}}, {"relaxed_in": "r2SCAN", "place": "the second atomic layer of Si", "sort": "in place of Si", "height_over_the_boundary_A": -1.9, "neighbours": "4 Si at 2.07 to 2.12 Å", "replaces_atom": 77, "counts_as_the_interface": true, "energy_eV": {"r2SCAN": 0.02, "HSE06": 0.05}, "electron_barrier_shift_eV": {"r2SCAN": 0.09, "HSE06": 0.27}}, {"relaxed_in": "r2SCAN", "place": "the first atomic layer of Si", "sort": "in place of Si", "height_over_the_boundary_A": -1.1, "neighbours": "4 Si at 2.08 to 2.12 Å", "replaces_atom": 78, "counts_as_the_interface": true, "energy_eV": {"r2SCAN": 0.0, "HSE06": 0.0}, "electron_barrier_shift_eV": {"r2SCAN": 0.09, "HSE06": 0.27}}, {"relaxed_in": "r2SCAN", "place": "the third atomic layer of NiSi₂", "sort": "in place of Si", "height_over_the_boundary_A": 1.9, "neighbours": "3 Ni at 2.14 to 2.15 Å and 3 Si at 2.27 Å", "replaces_atom": 82, "moved_off_that_site_A": 0.7, "counts_as_the_interface": true, "energy_eV": {"r2SCAN": 0.65}, "electron_barrier_shift_eV": {"r2SCAN": -0.01}}, {"relaxed_in": "r2SCAN", "place": "the interior of NiSi₂", "sort": "in place of Si", "height_over_the_boundary_A": 7.4, "neighbours": "4 Ni at 2.22 to 2.30 Å", "replaces_atom": 105, "counts_as_the_interface": false, "energy_eV": {"r2SCAN": 0.6}}, {"relaxed_in": "r2SCAN", "place": "the interior of NiSi₂", "sort": "in place of Si", "height_over_the_boundary_A": 8.8, "neighbours": "4 Ni at 2.23 to 2.32 Å", "replaces_atom": 109, "counts_as_the_interface": false, "energy_eV": {"r2SCAN": 0.59, "HSE06": 0.51}}], "change_in_an_electrons_potential_energy": {"about": "In r²SCAN, with the dopant on that lowest site: the median over the other atoms in slices of 4 Å, against the deep atoms of Si.", "height_over_the_boundary_A": [-30, -27, -22, -17, -14, -10, -6, -2, 2, 6, 10, 14], "eV": [-0.01, -0.01, 0.0, 0.01, 0.03, 0.08, 0.24, 0.21, 0.03, -0.06, -0.09, -0.09]}, "structures": {"about": "Cartesian positions in Å, both relaxed in r²SCAN. The doped one has the lowest site at the interface, and began from PET-MAD's relaxed structure. Atoms count from 1.", "cell": [[7.6993, 0.0, 0.0], [-3.8496, 6.6678, 0.0], [0.0, 0.0, 59.7085]], "boundary_z": 38.21, "held_atoms": [1, 2, 8, 9, 15, 16, 22, 23, 29, 30, 31, 32, 111, 113, 114, 121, 123, 124, 131, 133, 134, 141, 143, 144], "clean": ["Si 3.845 2.228 7.995", "Si 5.770 3.340 8.754", "Si -1.931 3.341 11.108", "Si -0.007 4.453 11.895", "Si -0.009 4.453 14.251", "Si 1.916 5.565 15.037", "Si 1.914 5.565 17.394", "Si 1.922 5.563 7.995", "Si -0.003 0.006 8.755", "Si 7.693 0.007 11.109", "Si 1.918 1.119 11.895", "Si 1.916 1.119 14.252", "Si 3.841 2.231 15.037", "Si 3.839 2.231 17.394", "Si -0.003 2.229 7.996", "Si 1.921 3.341 8.756", "Si 1.919 3.341 11.110", "Si 3.843 4.453 11.896", "Si 3.841 4.453 14.252", "Si -1.934 5.565 15.037", "Si -1.935 5.565 17.394", "Si -1.929 5.562 7.995", "Si 3.846 0.006 8.754", "Si 3.843 0.007 11.109", "Si 5.767 1.119 11.895", "Si 5.766 1.119 14.251", "Si -0.009 2.231 15.037", "Si -0.011 2.231 17.394", "H 3.842 2.230 6.500", "H 1.920 5.561 6.500", "H 0.000 2.229 6.501", "H -1.929 5.562 6.500", "Si 7.688 0.009 18.180", "Si 7.686 0.010 20.537", "Si 1.911 1.121 21.322", "Si 1.910 1.122 23.679", "Si 3.834 2.234 24.465", "Si 3.832 2.234 26.822", "Si 5.756 3.346 27.607", "Si 5.755 3.346 29.964", "Si -0.020 4.458 30.750", "Si -0.023 4.459 33.107", "Si 1.902 5.571 33.892", "Si 5.763 3.343 18.180", "Si -1.938 3.343 20.537", "Si -0.013 4.455 21.322", "Si -0.015 4.456 23.679", "Si 1.909 5.567 24.465", "Si 1.907 5.568 26.822", "Si 7.681 0.012 27.607", "Si 7.680 0.012 29.964", "Si 1.905 1.124 30.750", "Si 1.902 1.125 33.107", "Si 3.826 2.237 33.892", "Si 3.839 0.009 18.180", "Si 3.837 0.010 20.537", "Si 5.761 1.121 21.322", "Si 5.759 1.122 23.679", "Si -0.016 2.233 24.465", "Si -0.018 2.234 26.822", "Si 1.907 3.346 27.607", "Si 1.905 3.346 29.964", "Si 3.829 4.458 30.750", "Si 3.827 4.459 33.107", "Si -1.948 5.571 33.892", "Si 1.914 3.343 18.180", "Si 1.912 3.344 20.536", "Si 3.836 4.455 21.322", "Si 3.834 4.456 23.679", "Si -1.941 5.567 24.465", "Si -1.943 5.568 26.822", "Si 3.831 0.012 27.607", "Si 3.830 0.012 29.964", "Si 5.754 1.124 30.750", "Si 5.752 1.125 33.107", "Si -0.023 2.237 33.892", "Si 1.907 5.567 36.251", "Si 7.682 0.010 37.032", "Si 7.652 0.027 39.392", "Ni 1.877 5.584 40.234", "Si 1.863 5.592 42.462", "Si 1.875 1.140 40.777", "Ni -0.063 4.481 43.215", "Si 3.831 2.233 36.251", "Si 5.757 3.344 37.032", "Si 5.728 3.361 39.393", "Ni 3.802 2.250 40.234", "Si 3.788 2.258 42.462", "Si -0.050 4.474 40.777", "Ni 1.862 1.147 43.215", "Si -1.943 5.567 36.251", "Si 3.832 0.010 37.032", "Si 3.803 0.027 39.393", "Ni -1.973 5.584 40.235", "Si -1.987 5.591 42.462", "Si 5.725 1.140 40.777", "Ni 3.787 4.481 43.215", "Si -0.018 2.233 36.251", "Si 1.907 3.344 37.032", "Si 1.878 3.361 39.392", "Ni -0.048 2.250 40.234", "Si -0.062 2.258 42.462", "Si 3.800 4.474 40.777", "Ni 5.712 1.147 43.215", "Si 5.732 1.135 45.525", "Si 1.866 3.367 43.935", "Ni 3.811 0.021 46.274", "Si 3.834 0.008 48.603", "Si -0.035 2.242 47.041", "Ni -1.935 5.562 49.360", "Si -1.929 5.558 51.691", "Si 5.766 1.115 50.157", "Ni 3.845 4.446 52.450", "Si 3.846 0.001 53.209", "Si 3.808 4.469 45.525", "Si 3.790 0.034 43.935", "Ni 1.886 3.355 46.274", "Si 1.909 3.342 48.603", "Si -1.960 5.576 47.041", "Ni -0.011 2.228 49.360", "Si -0.004 2.224 51.691", "Si 3.842 4.449 50.157", "Ni 5.770 1.112 52.450", "Si 1.921 3.335 53.209", "Si 1.883 1.135 45.525", "Si 5.715 3.368 43.935", "Ni 7.661 0.022 46.274", "Si 7.684 0.008 48.603", "Si 3.814 2.242 47.041", "Ni 1.914 5.561 49.360", "Si 1.920 5.558 51.691", "Si 1.917 1.115 50.157", "Ni -0.004 4.446 52.450", "Si 7.695 0.001 53.209", "Si -0.042 4.468 45.525", "Si 7.640 0.033 43.935", "Ni 5.736 3.355 46.274", "Si 5.759 3.342 48.603", "Si 1.890 5.576 47.041", "Ni 3.839 2.228 49.360", "Si 3.845 2.224 51.691", "Si -0.008 4.449 50.157", "Ni 1.921 1.112 52.450", "Si 5.771 3.335 53.209"], "doped": ["Si 3.845 2.228 8.138", "Si 5.770 3.340 8.897", "Si -1.935 3.344 11.253", "Si -0.011 4.456 12.041", "Si -0.016 4.459 14.398", "Si 1.908 5.571 15.185", "Si 1.902 5.574 17.543", "Si 1.922 5.563 8.138", "Si -0.003 0.006 8.898", "Si 7.690 0.010 11.253", "Si 1.914 1.122 12.040", "Si 1.909 1.125 14.397", "Si 3.833 2.237 15.184", "Si 3.827 2.240 17.541", "Si -0.003 2.229 8.139", "Si 1.921 3.341 8.899", "Si 1.915 3.344 11.254", "Si 3.839 4.456 12.041", "Si 3.834 4.459 14.398", "Si -1.942 5.571 15.185", "Si -1.948 5.574 17.543", "Si -1.929 5.562 8.138", "Si 3.846 0.006 8.897", "Si 3.840 0.010 11.253", "Si 5.764 1.122 12.040", "Si 5.759 1.125 14.397", "Si -0.017 2.237 15.185", "Si -0.023 2.240 17.542", "H 3.842 2.230 6.643", "H 1.920 5.561 6.643", "H 0.000 2.229 6.644", "H -1.929 5.562 6.643", "Si 7.676 0.018 18.331", "Si 7.670 0.023 20.690", "Si 1.896 1.135 21.475", "Si 1.892 1.137 23.833", "Si 3.815 2.247 24.629", "Si 3.811 2.251 26.991", "Si 5.741 3.366 27.770", "Si 5.740 3.372 30.129", "Si -0.043 4.477 30.960", "Si -0.050 4.481 33.339", "Si 1.898 5.604 34.079", "Si 5.751 3.352 18.328", "Si -1.954 3.356 20.686", "Si -0.029 4.468 21.471", "Si -0.034 4.470 23.827", "Si 1.889 5.581 24.616", "Si 1.885 5.584 26.972", "Si 7.661 0.029 27.752", "Si 7.656 0.033 30.105", "Si 1.880 1.143 30.895", "Si 1.867 1.143 33.245", "Si 3.801 2.258 34.006", "Si 3.826 0.019 18.329", "Si 3.821 0.023 20.686", "Si 5.744 1.135 21.475", "Si 5.739 1.137 23.834", "Si -0.034 2.249 24.616", "Si -0.038 2.253 26.973", "Si 1.882 3.366 27.770", "Si 1.873 3.372 30.129", "Si 3.807 4.480 30.896", "Si 3.800 4.491 33.245", "Si -1.995 5.605 34.080", "Si 1.902 3.352 18.328", "Si 1.896 3.356 20.686", "Si 3.820 4.467 21.475", "Si 3.816 4.468 23.833", "Si -1.958 5.581 24.616", "Si -1.962 5.584 26.972", "Si 3.811 0.023 27.770", "Si 3.806 0.023 30.129", "Si 5.734 1.142 30.895", "Si 5.733 1.142 33.245", "Si -0.049 2.232 34.079", "Si 2.063 5.699 36.444", "B 7.653 0.035 37.117", "Si 7.647 0.039 39.202", "Ni 1.880 5.599 40.220", "Si 1.875 5.598 42.446", "Si 1.856 1.139 40.753", "Ni -0.055 4.483 43.196", "Si 3.801 2.259 36.361", "Si 5.749 3.381 37.061", "Si 5.713 3.367 39.410", "Ni 3.798 2.261 40.256", "Si 3.795 2.261 42.469", "Si -0.050 4.483 40.754", "Ni 1.867 1.148 43.212", "Si -2.160 5.701 36.444", "Si 3.804 0.011 37.061", "Si 3.798 0.049 39.410", "Ni -1.981 5.597 40.221", "Si -1.985 5.598 42.447", "Si 5.740 1.140 40.753", "Ni 3.794 4.486 43.211", "Si -0.048 2.044 36.444", "Si 1.857 3.381 37.061", "Si 1.882 3.367 39.409", "Ni -0.051 2.252 40.220", "Si -0.055 2.255 42.446", "Si 3.798 4.505 40.751", "Ni 5.722 1.148 43.212", "Si 5.738 1.137 45.518", "Si 1.872 3.371 43.925", "Ni 3.815 0.022 46.269", "Si 3.836 0.009 48.600", "Si -0.033 2.246 47.038", "Ni -1.933 5.563 49.360", "Si -1.929 5.558 51.691", "Si 5.767 1.116 50.155", "Ni 3.845 4.446 52.450", "Si 3.846 0.001 53.209", "Si 3.812 4.473 45.518", "Si 3.797 0.034 43.926", "Ni 1.890 3.358 46.269", "Si 1.910 3.344 48.601", "Si -1.957 5.579 47.039", "Ni -0.009 2.229 49.360", "Si -0.004 2.224 51.691", "Si 3.843 4.450 50.155", "Ni 5.770 1.112 52.450", "Si 1.921 3.335 53.209", "Si 1.886 1.137 45.518", "Si 5.723 3.371 43.926", "Ni 7.665 0.024 46.275", "Si 7.686 0.010 48.604", "Si 3.817 2.245 47.035", "Ni 1.916 5.563 49.360", "Si 1.920 5.558 51.691", "Si 1.918 1.116 50.155", "Ni -0.004 4.446 52.450", "Si 7.695 0.001 53.209", "Si -0.038 4.471 45.508", "Si 7.647 0.036 43.932", "Ni 5.742 3.359 46.269", "Si 5.761 3.344 48.600", "Si 1.892 5.579 47.038", "Ni 3.841 2.229 49.357", "Si 3.845 2.224 51.691", "Si -0.007 4.450 50.155", "Ni 1.921 1.112 52.450", "Si 5.771 3.335 53.209"]}, "notes_on_the_results": {"warnings": ["In r²SCAN the Fermi level of the doped cell lies at or past a band edge of Si. Carriers then limit the shift, which depends on the method's gap and the slab's thickness.", "In HSE06 the Fermi level of the doped cell lies at or past a band edge of Si. Carriers then limit the shift, which depends on the method's gap and the slab's thickness.", "In r²SCAN the segregation energy from NiSi₂ changes by −0.18 eV at the lower density, so the main value isn't a lone dopant's."]}, "run_times": ["r²SCAN relaxation in our DFT code, 18 runs (144 atoms): 118 to 273 s each on 16 vCPUs (AMD EPYC).", "search of the dopant's sites with the learned potential PET-MAD (144 atoms): 418 s on 16 vCPUs (Intel Xeon).", "r²SCAN single point in our DFT code, 24 runs (144 atoms): 72 to 542 s each on 16 vCPUs (AMD EPYC, Intel Xeon).", "HSE06 single point in our DFT code, 12 runs (144 atoms): 190 to 384 s each on 32 vCPUs (AMD EPYC).", "r²SCAN relaxation in our DFT code, 4 runs (576 atoms): 693 to 1,290 s each on 60 vCPUs (AMD EPYC, Intel Xeon).", "r²SCAN single point in our DFT code, 4 runs (576 atoms): 652 to 798 s each on 60 vCPUs (AMD EPYC, Intel Xeon).", "r²SCAN band edges of a bulk crystal in our DFT code, 2 runs (2 atoms): 5 s each on 16 vCPUs (AMD EPYC).", "HSE06 band edges of a bulk crystal in our DFT code (2 atoms): 7 s on 16 vCPUs (AMD EPYC)."]}